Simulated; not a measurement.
{"formula": "Ba3SnN", "space_group": "P6_3/mmc", "property": "orbital make-up of the electronic states", "method": {"name": "r²SCAN+rVV10, with Löwdin's projections of the states", "program": "our DFT code", "known_error": "In our tests on 61 crystals, our DFT code and VASP agreed within 0.05 eV on a centre and 1 point on a share nine times in ten, but another choice of orbitals often changes a share by 10 to 60% of itself, and typically moves a centre by 0.1 eV, or by 0.3 for an early metal's d and 0.7 for a metal's p."}, "notes": ["Our DFT code projects the states on free atoms' orbitals, made orthogonal by Löwdin's method, and our own script averages over energy, so counts and shares are approximate.", "A shell's centre is the mean energy of the middle 80% of its filled states, over all its element's atoms, and its marks are the means around their 10% and 90% points. Its count includes its share of the bonds, so a formally empty shell has one too.", "What a shell has below the lowest energy that is counted, as in the 2s bands of N, O and F, is left out, so its count can be short.", "Energies are from the Fermi level, and states are counted down to −12 eV, or −17 for Ba 5p and Sn 5s. A shell may have gaps between its marks, so its centre is a mean and needn't be a level. Weight in a distant band can pull a mark far out, and the centre too.", "Densities of states are of both spins, and are converged to about 5%, except beside narrow peaks and in dips. Those at the Fermi level are averaged over about 0.1 eV, so beside a steep edge they take in its tail.", "The rest of the states lies in shells that aren't named, such as most elements' outer s, or in no orbital, as between the atoms. Most metals' empty p shells aren't projected on, so their neighbours' counts and shares take in part of that weight.", "The empty d shell of Ba is projected on for the shares, and not for the counts.", "The d shell of Ba is wide enough to take in part of the neighbours' states, so its weight at the Fermi level can be too high.", "These states are calculated without spin–orbit coupling, which would split Ba 5p and Sn 5p."], "caution": "The crystal's structure or ground state is in some doubt; see the notes after the results.", "structure": {"cell": {"a": 7.641, "c": 6.657}, "sites": [["Ba", "6h", 0.8417, 0.6834, 0.25], ["Sn", "2c", "1/3", "2/3", 0.25], ["N", "2a", 0, 0, 0]], "relaxed_in": "r²SCAN+rVV10", "starting_structure": "a calculated one, made by putting other elements into a structure from the Materials Project or the Crystallography Open Database and relaxing it with the learned potential PET-OMat"}, "values": {"filled_shells": {"Ba 5p": {"electrons_per_atom": 6.0, "centre_eV": -13.17, "lower_mark_eV": -14.1, "upper_mark_eV": -12.3}, "Sn 5s": {"electrons_per_atom": 1.8, "centre_eV": -6.13, "lower_mark_eV": -6.4, "upper_mark_eV": -5.8}, "Sn 5p": {"electrons_per_atom": 3.9, "centre_eV": -0.59, "lower_mark_eV": -1.5, "upper_mark_eV": -0.1}, "N 2p": {"electrons_per_atom": 4.7, "centre_eV": -1.34, "lower_mark_eV": -1.7, "upper_mark_eV": -0.7}}, "states_at_the_fermi_level_per_eV_per_atom": 0.65, "mean_states_per_eV_per_atom_in_ranges_from_the_fermi_level": {"−1.5 to 0 eV": 1.17, "−0.3 to 0 eV": 1.04, "0 to 0.3 eV": 0.57, "0 to 1.5 eV": 0.16}, "shares_at_the_fermi_level_percent": {"Sn 5p": 59, "Ba 5d": 26, "N 2p": 8, "the rest": 8}, "states_at_the_fermi_level_per_eV_per_atom_of_its_element": {"Ba 5d": 0.28, "Sn 5s": 0.01, "Sn 5p": 1.92, "N 2p": 0.25}}, "ground_state": {"method": "r²SCAN+rVV10", "program": "our DFT code", "energy_above_hull_meV_per_atom": 13, "magnetic_order": "ferromagnetic"}, "notes_on_the_results": {"notes": ["Within 1.5 eV of the Fermi level the density of states, per eV and atom and averaged over about 0.1 eV, is highest (2.60) at −1.40 eV. It stays above half of that from −1.58 to −1.23 eV, which reaches beyond those 1.5 eV. Unaveraged, it is under 0.002, as in a gap or a very light band, from about +0.68 to +1.18 eV.", "The remaining notes are on the crystal's structure and ground state.", "DFT often gives a metal weak moments that the real one lacks, so this one's may not be real."]}, "run_times": {"this_property": ["Our DFT code, r²SCAN+rVV10 single point with density of states, 2 runs (10 atoms, 6×6×6 k-mesh, 10×10×10 k-mesh for the density of states, spin-polarised): 59 to 62 s each on 16 vCPUs (AMD EPYC).", "Of these, the runs added for the analysis of the shells (methods run: r²SCAN+rVV10) used 16 vCPU-minutes.", "Of these, the runs added for the analysis of the Fermi level (methods run: r²SCAN+rVV10) used 17 vCPU-minutes.", "A calculation may also rest on runs that weren't added for it."]}}